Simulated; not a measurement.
{"step": "CH3I* → CH3* + I*", "face": "Mo(111)", "about": "Part of a network of reactions for the thermal atomic layer deposition of Mo on itself. The slab was cut from the crystal at rev-vdW-DF2's lattice (a = 3.149 Å), and is 9.7 Å thick, with its lowest 50% of atoms held. In rev-vdW-DF2 its surface energy is 8% above that of the lowest face that was tried, (110). In rev-vdW-DF2's tests of this slab with Cl, CO and an adatom, a finer k-mesh than the energies' moved an energy of adsorption by up to 0.03 eV (1.5%), a wider cell (where the site was the same) by 0.010 eV (0.6%), and more held layers by 0.06 eV (3.7%), where the percentages are of those energies' mean size.", "method": "Plane-wave PAW DFT in our DFT code. rev-vdW-DF2 made the structures and vibrations, from starts that learned potentials proposed, and r²SCAN+rVV10, optB88-vdW and RPBE are single points on those structures. optB88-vdW is close kin to rev-vdW-DF2, so their agreement shows little, and RPBE has no dispersion, so it binds large fragments too weakly. A star marks what is adsorbed. Each fragment is alone in its cell on a clean face, where a film that grows is crowded and rough. Energies are electronic, with no zero-point energy unless they say so. The slab is Mo84, with its lowest 42 atoms held, in a cell of 1.20 nm² by 27.5 Å, with a dipole correction. Its k-mesh is 2×2 shifted for structures and 3×3 shifted for energies, which are extrapolated from a Gaussian smearing of 0.2 eV. Each energy had a search for lower electronic states. rev-vdW-DF2's also tested for a magnet, and the other methods have spin only where it found one. Wavenumbers are with the slab held still, so by the reduced mass the stretch of a bond to one of its atoms is too low, by up to about half where that atom is much the lighter. Reactants and products are each at their lowest found, and apart, from runs that aren't among those timed here. Free molecules and solids were relaxed in rev-vdW-DF2 too, in cells and meshes of their own, and each method has one cutoff for them and the slab. Atoms count as bonded within 1.22 times the sum of their covalent radii plus 0.1 Å, and hollows of different stacking aren't told apart.", "search": "The learned potential PET-MAD began 18 scans and 40 guesses with the bonds half made, and refined the lowest, which it also tried at 24 other places. Another learned potential climbed from 32 copies of the lowest tops. DFT tried 3 of the lowest paths, and a lower one may exist. Moves between sites and conformers are taken to be faster than the step. One calculator jumped between all these structures, which is the likely cause of any warning on its trajectory's energy.", "known_errors": ["Against 15 barriers of small molecules on Ru, Rh, Ir and NiAl, derived from measurements (three are those of functionals that match molecular beams, one of them RPBE), the mean absolute error was 0.41 eV (46% of the mean size) in rev-vdW-DF2, 0.50 (55%) in r²SCAN+rVV10, 0.35 (39%) in optB88-vdW and 0.16 (18%) in RPBE. On average rev-vdW-DF2 put the 7 from the gas 0.56 eV (77%) too low, the 5 splittings on the surface 0.29 eV (31%) too low and the 3 recombinations 0.28 eV (22%) too high. In rev-vdW-DF2, 29 differences between them of over 0.2 eV (0.87 on average) were 58% off, and 86% had the right sign. So rev-vdW-DF2 missed our pass mark (0.2 eV and 25%, with differences under 50% off and 85% right in sign). RPBE met it. Trends between faces are barely tested. No measured case had a halogen, a precursor or a large ligand, or was on Mo or a silicide.", "A random 162 steps were searched again on PET-MAD alone, about three times as hard and from another seed. In rev-vdW-DF2 its top was over 0.1 eV lower (about 14% of a typical barrier) in 24, and that much higher in 11. Only 10 of the lower ones were converged saddles that lead to the products, and those were at most 0.5 eV lower.", "As a test of the program alone, VASP made r²SCAN+rVV10 single points on the same structures for 1099 steps of smaller fragments without spin. Its barriers differed from our DFT code's by a mean 0.004 eV (0.6% of their mean size), and by at most 0.03."], "outcome": "The top is a saddle that was converged on DFT's forces, with a negative curvature along its mode. DFT relaxations from its two sides gave the structures before and after it. Those could stop at 0.05 eV/Å, so either may be a shelf and no true minimum.", "top_above_the_reactants_eV": {"rev-vdW-DF2": 0.08, "r²SCAN+rVV10": 0.06, "optB88-vdW": 0.07, "RPBE": 0.21, "range": "0.15 eV, 143% of their mean size (0.02 eV without RPBE)"}, "top_above_the_free_molecule_eV": {"rev-vdW-DF2": -1.07, "r²SCAN+rVV10": -1.27, "optB88-vdW": -1.05, "RPBE": -0.23, "range": "1.04 eV, 115% of their mean size (0.22 eV without RPBE)", "signs": "agree"}, "reaction_energy_eV": {"rev-vdW-DF2": -2.15, "r²SCAN+rVV10": -2.41, "optB88-vdW": -2.17, "RPBE": -1.98, "range": "0.43 eV, 20% of their mean size (0.26 eV without RPBE)", "signs": "agree"}, "rates": {"about": "By transition-state theory, at kT/h over the highest in free energy of the top and the two sides, with no tunnelling, diffusion or count of equivalent paths. Where two fragments meet, a constant is per site, and is to be multiplied by both coverages. The adsorbate's atoms vibrate harmonically on a rigid slab, with imaginary modes and those under 50 cm⁻¹ raised to that, which understates the entropy of what is loosely bound.", "°C": [200, 300, 400], "forward": {"rev-vdW-DF2_zero_point_change_to_the_top_eV": -0.04, "rev-vdW-DF2_prefactor_over_the_top_at_300_°C_per_s": "1.2e+12", "log10_rate_constant_per_s": {"rev-vdW-DF2": [11.6, 11.7, 11.7], "r²SCAN+rVV10": [11.8, 11.9, 11.9], "optB88-vdW": [11.6, 11.7, 11.8], "RPBE": [10.2, 10.6, 10.8], "range": [1.6, 1.3, 1.1], "range_without_RPBE": [0.2, 0.2, 0.2]}}, "backward": {"rev-vdW-DF2_zero_point_change_to_the_top_eV": 0.01, "rev-vdW-DF2_prefactor_over_the_top_at_300_°C_per_s": "1.0e+13", "log10_rate_constant_per_s": {"rev-vdW-DF2": [-10.9, -6.7, -3.7], "r²SCAN+rVV10": [-13.4, -8.8, -5.5], "optB88-vdW": [-11.1, -6.8, -3.9], "RPBE": [-10.5, -6.4, -3.5], "range": [2.9, 2.4, 2.0], "range_without_RPBE": [2.5, 2.1, 1.8]}}, "from_the_gas": {"about": "Of an ideal gas that is trapped at every collision, and then either leaves or takes this step, on 15 sites a nm².", "collisions_per_site_and_s_at_10_Pa": [6800.0, 6200.0, 5700.0], "log10_chance_per_collision": {"rev-vdW-DF2": [0.0, 0.0, 0.0], "r²SCAN+rVV10": [0.0, 0.0, 0.0], "optB88-vdW": [0.0, 0.0, 0.0], "RPBE": [-0.7, -0.9, -1.1], "range": [0.7, 0.9, 1.1], "range_without_RPBE": [0.0, 0.0, 0.0]}}}, "in_rev-vdW-DF2": {"apart": {"CH3I*": "I to 3 Mo", "CH3*": "C to 3 Mo", "I*": "I to 3 Mo"}, "along_the_path": {"before": {"eV_against_the_top_on_the_structures_mesh": -0.08, "parting_C1–I5_Å": 2.28, "bonded": "I to 3 Mo"}, "top": {"eV_against_the_top_on_the_structures_mesh": 0.0, "parting_C1–I5_Å": 2.38, "bonded": "I to 3 Mo"}, "after": {"eV_against_the_top_on_the_structures_mesh": -1.91, "parting_C1–I5_Å": 3.9, "bonded": "C to 1 Mo; I to 3 Mo"}}, "at_the_top": {"bonds_to_the_slab_Å": {"I5–Mo(s)": [2.84, 2.95, 2.97]}, "own_bonds_Å": {"C1–H2": 1.1, "C1–H3": 1.1, "C1–H4": 1.1, "C1–I5": 2.38}, "bader_charge_e": -0.25, "bader_charges_e": {"C1": -0.23, "H2": 0.05, "H3": 0.02, "H4": 0.03, "I5": -0.13}, "work_function_eV": {"clean": 4.27, "with_it": 3.86}, "d_band_centre_of_the_bonded_atoms_when_clean_eV": -0.13, "largest_move_of_a_slab_atom_Å": 0.1, "wavenumbers_cm-1": "104i 48 55 90 100 218 230 603 722 994 1377 1384 2876 3009 3065", "structure_Å": "C1 0.00 0.00 2.63; H2 0.04 -0.09 3.72; H3 -0.77 -0.64 2.17; H4 1.00 -0.01 2.16; I5 -0.77 2.15 1.92; Mo(s) -0.41 1.18 -0.72; Mo(s) 1.28 3.17 0.03; Mo(s) -2.99 1.69 0.03"}}, "notes": ["No barrier was sought between the gas and its adsorbed state."], "run_times": ["a search for a fragment's poses with the learned potential PET-MAD (89 atoms): 168 s on 16 vCPUs (Intel Xeon).", "a search for a step's saddles with the learned potential PET-MAD (89 atoms): 1,310 s on 16 vCPUs (AMD EPYC).", "rev-vdW-DF2 search for a saddle and its ends in our DFT code, with the learned potential PET-MAD choosing the steps, 2 runs (89 atoms): 1,755 to 2,087 s each on 16 vCPUs (Intel Xeon).", "rev-vdW-DF2 relaxation of a slab in our DFT code (84 atoms): 71 s on 16 vCPUs (Intel Xeon).", "rev-vdW-DF2 single point on a slab in our DFT code, with a search for lower electronic states, 3 runs (84 to 89 atoms): 73 to 872 s each on 16 vCPUs (AMD EPYC, Intel Xeon).", "r²SCAN+rVV10 single point on a slab in our DFT code, with a search for lower electronic states, 2 runs (84 to 89 atoms): 220 to 300 s each on 16 vCPUs (AMD EPYC).", "optB88-vdW single point on a slab in our DFT code, with a search for lower electronic states, 2 runs (84 to 89 atoms): 70 to 125 s each on 16 vCPUs (AMD EPYC, Intel Xeon).", "RPBE single point on a slab in our DFT code, with a search for lower electronic states, 2 runs (84 to 89 atoms): 80 to 102 s each on 16 vCPUs (AMD EPYC, Intel Xeon).", "searches for saddles and their ends with a learned potential, and not DFT (89 atoms): 21 s on one shared H100.", "rev-vdW-DF2 force constants of an adsorbate by finite differences in our DFT code (89 atoms): 1,905 s on 16 vCPUs (Intel Xeon)."]}